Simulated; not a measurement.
{"formula": "MgZn2Al", "space_group": "Cmcm", "property": "optical response and colour of a metal", "method": {"name": "r²SCAN", "program": "dft", "known_error": "In our tests on 21 metals, its reflectance near 633 nm missed the measured one by 4 percentage points in the median, but by 19 to 28 in copper, TiN and AuAl₂, and in an earlier test by 38 in VN."}, "notes": ["The spectrum is that of independent particles, without local fields or spin–orbit coupling. The free electrons' damping isn't calculated, but taken as 0.1 eV. The transitions between bands are smeared by 0.1 eV, and their lifetimes, which would smooth peaks and dips, are left out.", "A reflectance is a flat surface's at normal incidence, and the colour is that of its mirror reflection in daylight. They and ε are means over polarisations. The film is free-standing and has that mean ε, and the sunlight is AM1.5G. The sphere is far smaller than the wavelength, and a value for a range is a mean over photon energy. The dip is the lowest clear local minimum from 390 to 750 nm, and its place is only rough.", "The lowest plasmon is taken as the first energy at which ε₁ rises through zero with an ε₂ under 2, or under 5 if that zero is sharp. The strongest peak of energy loss can lie far higher. Over 8 eV ε₁ often grazes zero, so the plasmon can be many eV wide, and another zero could have counted. Its energy hasn't been tested against measurement."], "values": {"unscreened_plasma_energy_of_free_electrons_eV": 5.91, "least_unscreened_plasma_energy_over_polarisations_eV": 4.73, "polarisation_of_plasmon_and_onset": "along a", "lowest_plasmon_eV": 12.94, "interband_onset_eV": null, "reflectance_percent": {"450 nm": 80, "550 nm": 76, "633 nm": 71, "650 nm": 72}, "permittivity_at_633_nm": {"ε1": -17, "ε2": 43}, "dip_in_reflectance": {"wavelength_nm": 740, "reflectance_percent": 69}, "interband_ε2": {"0.5 eV": 30, "0.75 eV": 55, "1 eV": 59, "1.25 eV": 71, "1.5 eV": 55, "2 eV": 42, "3 eV": 13, "5 eV": 2.0}, "plasmonic_quality_−ε1/ε2_at_633_nm": 0.41, "colour_CIELAB": {"L*": 90, "a*": -2, "b*": -3, "C*": 4}, "sunlight_absorbed_by_an_opaque_piece_percent": 26, "daylight_through_a_10_nm_film_percent": 7, "width_of_hyperbolic_range_eV": 0.0, "absorption_of_a_small_sphere_in_water_um2_per_um3": {"400 to 700 nm": 5.7, "700 to 1350 nm": 2.5}, "mean_interband_ε2_from_800_to_2500_nm": 57}, "structure": {"cell": {"a": 4.146, "b": 9.8, "c": 6.715}, "sites": [["Mg", "4c", 0, 0.0731, 0.25], ["Zn", "8f", 0, 0.3764, 0.0587], ["Al", "4c", 0, 0.7819, 0.25]], "relaxed_in": "r²SCAN", "starting_structure": "a calculated one from the Alexandria database"}, "ground_state": {"method": "r²SCAN", "program": "dft", "energy_above_hull_meV_per_atom": 99, "magnetic_order": "none"}, "notes_on_the_results": {"notes": ["The free electrons' plasma energy is 5.91 eV (7.2 along a, 5.6 along b and 4.7 along c). The plasmon is given for light polarised along a, where the crystal conducts best. That polarisation's ε₁ first rises through zero at 1.95 eV, but with an ε₂ of 33 that is too damped to count as a plasmon. The lowest zero that is sharp, or has little loss, is the plasmon at 12.94 eV.", "Up to 8 eV, the mean ε₂ of the transitions between bands has a local peak of 72 at 1.3 eV. For light polarised along a, the ε₂ of the transitions between bands is already over 1 at 0.3 eV, the lowest energy that is looked at, so no onset is given. A clear window, in which it stays under 1 just above the plasmon, is looked for only where the plasmon lies under 5 eV.", "At 633 nm, by axis, ε is 0.33 + 33i along a, −26 + 42i along b and −27 + 53i along c. Depending on the polarisation, it reflects 61% along a, 76% along b and 76% along c, a contrast of 15 points.", "The absorption of a small sphere of it in water has no strong, clear peak between 0.5 and 5 eV, but rises to 64 μm² per μm³ by 5 eV. The sphere's plasmon needs ε₁ near −3.5 and a small ε₂.", "From 0.52 eV to 1.34 eV, ε₁ is negative for one polarisation and positive for another, and that is the widest of several such stretches. But to count as hyperbolic it has to be larger in size than ε₂ in both, and no such range is 0.05 eV wide. Within that stretch it comes nearest at 0.72 eV, where ε is −47 + 49i along a, 23 + 69i along b and 48 + 55i along c."]}, "run_times": {"this_property": ["r²SCAN single point with independent-particle optics (8 atoms, 540 k-points, 270-point k-mesh for the optics, 79 bands, k·p interpolation between the k-points): 1.9 min on 4 vCPUs (Intel Xeon)."]}}